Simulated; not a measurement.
{"material": "amorphous SiO₂/largely crystalline HfO₂ with an oxide layer of 75% Zr and 25% B", "family": "dipole layers between amorphous silica and largely crystalline hafnia", "design": {"dopant": "B", "codopant": "Zr", "share": 75}, "added_cations_1e14_per_cm2": {"B": 1.81, "Zr": 5.44}, "method": "Learned potentials made this structure. NEP89 quenched the two films, and PET-MAD relaxed them, and then, with every mass set to 25 u, melted the middle of the stack at 5000 K, held it at 3200 K for 4.5 ps, cooled it to 1400 K in 9 ps and then to 100 K, and relaxed it. r²SCAN at 500 eV (PAW, Γ point, dipole correction) then relaxed it for up to 12 steps, towards 0.12 eV/Å. Atoms tagged 0 stayed where the potentials put them, and those tagged 2 moved as one body. The undoped stacks' and crystalline oxides' values were calculated beforehand in the DFT code, with the same PAW files. A threshold shift is the vacuum step of a blank, which is the same stack with a layer of HfO₂, less this stack's.", "check_against_measurements": "This method missed its check: for six elements, differences between mean shifts were 0.32 V off, where 0.25 was allowed and predicting no change gives 0.44. That supports a large change's direction, and not its size. The other quantities are unchecked. No measured shift was compared for B. No measured shift was compared for Zr.", "limits": "There is no silicon channel, gate metal or fixed charge, and the layer was put at the interface by hand. The potentials have no explicit long-range electrostatics. PET-MAD's energies favour large dipoles more than r²SCAN's do, so it probably exaggerates differences between layers. The slab's free faces can set its gap. The melt's height is fixed by an assumed volume for each oxide, which the added thickness mostly repeats.", "note": "This is one small glass. Its step scatters from glass to glass by 0.6 to 1.2 V, depending on the layer, so only the mean of many is a prediction. A state's shares are as the DFT code divides it among the atoms, and another division would give other shares.", "zero_of_the_shifts": "The blank only adds HfO₂ to HfO₂, which should shift nothing, yet its vacuum step lies 0.26 ± 0.05 V from that of the stack with no layer, for an unknown cause. So the zero of these shifts is unsure by about that much, and those from the blank were mostly more negative than the measured ones. This layer's mean shift is negative from the blank and positive from the stack with no layer, so the calculation doesn't show which way it moves a threshold.", "threshold_shift_of_all_cells_V": {"mean": -0.106, "standard_error": 0.074, "cells": 128, "mean_from_the_stack_with_no_layer": 0.158}, "r2SCAN": {"vacuum_step_hafnia_less_silica_eV": -1.617, "slab_gap_eV": 4.144, "highest_filled_state_shares": {"O": 0.96, "Si": 0.01, "Hf": 0.02, "Zr": 0.01, "B": 0.0}, "lowest_empty_state_shares": {"O": 0.39, "Si": 0.0, "Hf": 0.3, "Zr": 0.3, "B": 0.0}, "threshold_shift_V": 0.82, "largest_force_left_eV_per_angstrom": 0.089, "dopants": {"B": {"effective_coordination_number": 2.92, "oxygen_bond_angstrom": 1.379, "share_of_its_oxygens_on_Si": 0.0, "share_of_its_oxygens_on_Hf": 0.83}, "Zr": {"effective_coordination_number": 4.94, "oxygen_bond_angstrom": 2.062, "share_of_its_oxygens_on_Si": 0.36, "share_of_its_oxygens_on_Hf": 0.64}}, "Si_O_Si_bridges": 43, "oxygens_on_one_Si": 10, "O_O_bonds": 0}, "structure_from_the_learned_potentials": {"cell_angstrom": [10.5, 10.5, 29.0], "elements": "O Si O O Si O O O Si O O O Si Si O O Si O O Si Si Si O O O O O O O Si Si O O Si O Si Si O Si O O O O O O O Si O O Si O Si O Si O Si O O O Si O O O Si O O Si Si O O O O O O Hf O O Hf O Hf O Hf O O Hf O O O O O O Hf O O Hf Hf O O Hf O Hf O O O O O O Hf Hf Hf O Hf O Hf Hf O Hf O O O O Hf O O O Hf Hf O O Hf O O O Hf O O Hf O O O Hf O O O O O O O Zr O O O B O O O Zr Zr O O Zr O Zr Zr B O O", "tags": "11101001111001111000000001101101110011010000100011111010011010010000101122212222121121212211212111112211211111222112112211221221122212111222122111111111111111111111111", "positions_angstrom": [[0.034, 7.829, 12.509], [9.505, 9.082, 12.286], [5.915, 6.092, 9.157], [5.727, 4.44, 7.322], [4.194, 6.72, 12.977], [9.86, 3.636, 5.923], [4.069, 10.345, 7.661], [7.247, 7.96, 10.274], [1.996, 1.439, 10.966], [7.103, 3.996, 9.807], [4.637, 7.086, 14.513], [3.89, 1.062, 5.319], [5.192, 7.603, 6.107], [7.438, 2.523, 15.218], [0.893, 4.608, 9.738], [3.224, 5.8, 9.189], [1.605, 5.971, 9.239], [2.062, 2.992, 5.671], [9.553, 6.292, 6.081], [6.739, 4.906, 8.48], [4.602, 10.347, 6.116], [10.162, 10.208, 6.549], [0.714, 2.523, 7.859], [4.682, 3.587, 5.234], [3.867, 2.398, 7.577], [0.805, 5.322, 12.258], [2.39, 0.456, 12.17], [0.279, 1.008, 5.751], [8.903, 2.257, 9.108], [8.472, 8.644, 9.431], [3.622, 2.554, 5.958], [1.317, 7.105, 10.364], [4.897, 1.857, 12.145], [5.82, 8.476, 10.842], [6.201, 0.14, 6.284], [4.479, 6.776, 8.95], [1.211, 6.882, 11.978], [0.544, 1.222, 10.262], [4.22, 1.172, 8.603], [3.06, 1.25, 9.75], [7.399, 4.626, 5.347], [4.439, 8.884, 5.409], [8.222, 4.952, 7.794], [5.248, 6.187, 5.312], [5.573, 1.419, 9.442], [1.017, 6.368, 7.788], [5.783, 4.693, 5.73], [9.318, 7.638, 8.416], [2.676, 7.222, 12.646], [0.567, 4.069, 11.246], [5.843, 10.056, 11.169], [5.908, 1.188, 11.043], [10.0, 10.112, 13.466], [8.778, 4.847, 6.247], [3.861, 1.965, 14.792], [7.301, 9.563, 6.786], [8.658, 9.953, 6.007], [1.729, 2.958, 11.596], [2.44, 9.625, 15.034], [10.303, 7.266, 7.172], [7.391, 1.854, 11.252], [10.142, 0.188, 8.103], [4.367, 7.405, 7.477], [8.222, 2.966, 10.393], [7.586, 9.566, 8.389], [0.325, 8.695, 6.518], [10.347, 1.604, 8.87], [0.586, 2.57, 6.243], [9.487, 3.592, 11.26], [6.732, 8.081, 6.384], [9.409, 9.296, 10.624], [4.549, 8.081, 9.917], [8.726, 9.399, 21.751], [5.227, 6.676, 21.95], [1.728, 8.15, 23.336], [3.308, 8.08, 19.81], [3.469, 1.754, 23.76], [10.474, 0.314, 22.23], [5.22, 4.146, 21.754], [10.474, 5.562, 22.237], [4.924, 7.604, 17.873], [5.229, 8.149, 23.341], [7.661, 6.541, 14.121], [0.429, 8.809, 16.067], [6.975, 0.312, 22.237], [1.816, 0.189, 18.361], [6.973, 1.752, 23.765], [3.748, 1.495, 17.758], [10.477, 9.445, 23.703], [1.725, 6.675, 21.948], [7.615, 9.103, 15.62], [8.883, 4.098, 19.607], [1.723, 1.426, 21.944], [8.749, 10.28, 17.968], [8.721, 2.898, 23.341], [1.685, 9.122, 19.709], [9.466, 4.638, 17.802], [7.033, 5.097, 19.976], [6.799, 1.212, 18.354], [5.407, 7.63, 12.216], [1.721, 2.898, 23.337], [6.98, 9.445, 23.713], [4.284, 4.534, 17.711], [3.406, 5.013, 20.165], [3.476, 7.006, 23.76], [7.079, 0.022, 20.14], [6.37, 6.277, 16.453], [3.274, 3.07, 16.479], [10.425, 1.401, 18.524], [8.239, 5.699, 15.708], [10.473, 1.751, 23.761], [3.475, 5.562, 22.235], [8.726, 6.676, 21.949], [6.899, 8.099, 17.299], [1.547, 4.402, 19.488], [8.724, 1.429, 21.948], [0.325, 6.943, 17.155], [10.433, 5.418, 20.169], [3.479, 9.448, 23.711], [10.478, 7.003, 23.764], [3.628, 0.158, 19.822], [8.76, 9.218, 19.648], [5.232, 9.396, 21.755], [5.225, 1.425, 21.951], [5.738, 2.501, 19.383], [8.728, 8.149, 23.338], [6.974, 5.561, 22.238], [10.21, 1.501, 16.455], [0.096, 8.121, 19.016], [3.474, 0.312, 22.234], [6.964, 4.194, 23.715], [1.731, 9.397, 21.75], [4.397, 5.189, 12.552], [5.221, 2.9, 23.339], [8.735, 7.176, 17.127], [7.149, 8.03, 19.334], [4.254, 6.272, 16.436], [8.715, 4.148, 21.757], [6.978, 7.002, 23.765], [1.721, 4.147, 21.754], [5.221, 4.324, 19.545], [10.466, 4.194, 23.711], [3.47, 4.197, 23.712], [1.601, 5.646, 17.932], [8.112, 1.193, 14.651], [7.954, 8.875, 12.701], [0.142, 2.88, 19.886], [1.487, 2.986, 17.842], [9.369, 10.36, 15.359], [5.858, 9.919, 17.905], [5.212, 9.786, 13.949], [8.52, 2.236, 18.827], [1.796, 8.683, 15.74], [8.62, 3.666, 15.43], [2.338, 7.514, 16.283], [1.729, 3.488, 15.3], [3.556, 0.218, 13.806], [0.097, 3.682, 16.264], [6.499, 3.304, 14.151], [4.129, 4.546, 15.255], [6.629, 8.311, 13.977], [6.678, 2.201, 16.602], [4.693, 3.466, 13.54], [5.115, 8.944, 19.558], [3.119, 0.7, 18.606], [10.32, 5.718, 15.601], [10.436, 0.023, 20.12]]}, "structure_after_r2SCAN": {"cell_angstrom": [10.5, 10.5, 29.0], "elements": "O Si O O Si O O O Si O O O Si Si O O Si O O Si Si Si O O O O O O O Si Si O O Si O Si Si O Si O O O O O O O Si O O Si O Si O Si O Si O O O Si O O O Si O O Si Si O O O O O O Hf O O Hf O Hf O Hf O O Hf O O O O O O Hf O O Hf Hf O O Hf O Hf O O O O O O Hf Hf Hf O Hf O Hf Hf O Hf O O O O Hf O O O Hf Hf O O Hf O O O Hf O O Hf O O O Hf O O O O O O O Zr O O O B O O O Zr Zr O O Zr O Zr Zr B O O", "tags": "11101001111001111000000001101101110011010000100011111010011010010000101122212222121121212211212111112211211111222112112211221221122212111222122111111111111111111111111", "positions_angstrom": [[0.028, 7.836, 12.48], [9.54, 9.116, 12.229], [5.913, 6.091, 9.16], [5.727, 4.44, 7.322], [4.179, 6.718, 12.883], [9.86, 3.636, 5.923], [4.069, 10.345, 7.661], [7.262, 7.947, 10.255], [1.999, 1.438, 10.95], [7.112, 4.002, 9.809], [4.623, 7.056, 14.415], [3.89, 1.062, 5.319], [5.192, 7.603, 6.107], [7.385, 2.492, 15.041], [0.913, 4.592, 9.729], [3.227, 5.799, 9.192], [1.608, 5.962, 9.23], [2.062, 2.992, 5.671], [9.553, 6.292, 6.081], [6.739, 4.906, 8.48], [4.602, 10.347, 6.116], [10.162, 10.208, 6.549], [0.714, 2.523, 7.859], [4.682, 3.587, 5.234], [3.867, 2.398, 7.577], [0.818, 5.328, 12.235], [2.37, 0.413, 12.122], [0.279, 1.008, 5.751], [8.901, 2.256, 9.098], [8.478, 8.644, 9.414], [3.622, 2.554, 5.958], [1.298, 7.104, 10.336], [4.87, 1.818, 12.074], [5.83, 8.478, 10.786], [6.201, 0.14, 6.284], [4.479, 6.776, 8.95], [1.202, 6.89, 11.944], [0.541, 1.237, 10.262], [4.22, 1.172, 8.603], [3.062, 1.254, 9.742], [7.399, 4.626, 5.347], [4.439, 8.884, 5.409], [8.222, 4.952, 7.794], [5.248, 6.187, 5.312], [5.589, 1.416, 9.411], [1.017, 6.368, 7.788], [5.783, 4.693, 5.73], [9.318, 7.638, 8.416], [2.667, 7.253, 12.592], [0.583, 4.064, 11.237], [5.878, 10.049, 11.13], [5.924, 1.178, 11.006], [10.056, 10.177, 13.358], [8.778, 4.847, 6.247], [3.85, 1.956, 14.673], [7.301, 9.563, 6.786], [8.658, 9.953, 6.007], [1.752, 2.955, 11.597], [2.438, 9.66, 15.002], [10.303, 7.266, 7.172], [7.396, 1.852, 11.238], [10.142, 0.188, 8.103], [4.367, 7.405, 7.477], [8.232, 2.968, 10.386], [7.586, 9.566, 8.389], [0.325, 8.695, 6.518], [10.347, 1.604, 8.87], [0.586, 2.57, 6.243], [9.504, 3.584, 11.252], [6.732, 8.081, 6.384], [9.424, 9.315, 10.578], [4.545, 8.105, 9.88], [8.675, 9.322, 21.577], [5.176, 6.6, 21.776], [1.676, 8.074, 23.162], [3.257, 8.029, 19.649], [3.417, 1.678, 23.586], [10.422, 0.237, 22.056], [5.169, 4.07, 21.579], [10.422, 5.486, 22.062], [4.897, 7.538, 17.751], [5.178, 8.073, 23.166], [7.645, 6.512, 13.958], [0.381, 8.79, 15.901], [6.923, 0.236, 22.063], [1.76, 0.151, 18.183], [6.921, 1.675, 23.591], [3.703, 1.436, 17.573], [10.426, 9.369, 23.529], [1.673, 6.599, 21.774], [7.597, 9.072, 15.506], [8.82, 4.037, 19.432], [1.672, 1.35, 21.77], [8.686, 10.219, 17.79], [8.67, 2.822, 23.167], [1.652, 9.077, 19.533], [9.378, 4.569, 17.628], [6.98, 5.032, 19.798], [6.746, 1.158, 18.179], [5.407, 7.613, 12.14], [1.67, 2.821, 23.163], [6.929, 9.369, 23.539], [4.249, 4.49, 17.55], [3.348, 4.947, 19.99], [3.425, 6.93, 23.586], [7.031, -0.033, 19.963], [6.334, 6.228, 16.288], [3.218, 3.038, 16.329], [10.378, 1.361, 18.369], [8.193, 5.644, 15.533], [10.422, 1.675, 23.587], [3.423, 5.486, 22.061], [8.674, 6.6, 21.775], [6.868, 8.037, 17.158], [1.49, 4.349, 19.309], [8.672, 1.352, 21.773], [0.276, 6.916, 16.968], [10.377, 5.353, 19.989], [3.428, 9.372, 23.537], [10.427, 6.927, 23.59], [3.573, 0.093, 19.634], [8.724, 9.17, 19.474], [5.181, 9.32, 21.581], [5.173, 1.348, 21.777], [5.664, 2.441, 19.197], [8.676, 8.073, 23.163], [6.922, 5.485, 22.064], [10.127, 1.48, 16.308], [0.06, 8.081, 18.836], [3.422, 0.236, 22.06], [6.913, 4.118, 23.54], [1.679, 9.321, 21.576], [4.357, 5.198, 12.409], [5.17, 2.824, 23.165], [8.696, 7.119, 16.956], [7.119, 7.973, 19.182], [4.216, 6.237, 16.3], [8.664, 4.072, 21.582], [6.927, 6.926, 23.591], [1.67, 4.07, 21.58], [5.173, 4.265, 19.381], [10.415, 4.118, 23.536], [3.418, 4.121, 23.537], [1.518, 5.564, 17.728], [8.03, 1.151, 14.462], [7.996, 8.92, 12.669], [0.085, 2.823, 19.724], [1.442, 2.93, 17.683], [9.308, 10.361, 15.222], [5.813, 9.855, 17.735], [5.202, 9.744, 13.868], [8.46, 2.165, 18.682], [1.762, 8.692, 15.637], [8.584, 3.616, 15.243], [2.301, 7.513, 16.171], [1.678, 3.425, 15.139], [3.557, 0.194, 13.734], [0.049, 3.641, 16.107], [6.435, 3.318, 14.014], [4.046, 4.533, 15.101], [6.633, 8.288, 13.865], [6.637, 2.167, 16.435], [4.623, 3.469, 13.395], [5.078, 8.885, 19.392], [3.067, 0.644, 18.418], [10.272, 5.67, 15.443], [10.386, -0.033, 19.951]]}, "run_times": ["melt and quench of 2 cells with the learned potential PET-MAD, 64 runs (167 atoms): 2,121 to 6,222 s each on 4 vCPUs (AMD EPYC, Intel Xeon).", "r²SCAN relaxation, 128 runs (167 atoms): 126 to 1,137 s each on 16 vCPUs (AMD EPYC, Intel Xeon).", "HSE06 single point, 4 runs (167 atoms): 639 to 1,405 s each on 16 vCPUs (AMD EPYC, Intel Xeon)."]}